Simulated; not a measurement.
{"material": "amorphous Ti₃₀Ga₂₉Ge₂₁Si₂₀ oxide", "nominal_atomic_percent": {"Ga": 10.16, "Ge": 7.36, "O": 64.97, "Si": 7.01, "Ti": 10.51}, "how_its_cells_were_made": "The learned potential PET-MAD-S 1.6 cooled 6 melts of about 99 atoms (starting temperature 3400 to 3700 K) at 75 to 82 K/ps, with its pressure corrected to DFT's, to 45% of their starting temperature, and then to 300 K in a few ps. VASP, in r²SCAN+rVV10 without spin, then relaxed each glass's atoms and volume at 0 K. Springs kept the hot anions from pairing. So fast a quench leaves more disorder than a real glass has, and the composition may really crystallise or unmix.", "cells": 6, "density": {"method": "The volume that VASP's r²SCAN+rVV10 gave after the learned potential's quench.", "known_error": "It was 4% from the measured density (root mean square) in 45 oxide glasses and dense films.", "g_per_cm3": 3.74}, "thermal_conductivity": {"method": "Calculated by the harmonic theory of Allen and Feldman, in r²SCAN+rVV10 without spin, by our plane-wave PAW DFT code. That relaxed each cell's atoms again at its volume, to 0.003 eV/Å, and found its force constants by perturbation theory, at 500 eV and Γ. They were interpolated to 4×4×4 wavevectors, with the long-ranged forces of the Born charges. A mode's diffusivity sums its couplings to the others by the heat flux, and we gave that sum's delta function a Gaussian's standard deviation of 1.2 to 1.3 meV, which is four spacings of the lower half of the modes. The modes have Bose–Einstein statistics, and the structure is frozen at every temperature. Anharmonicity, the long free paths of sound waves, any electrons' heat and a film's interfaces are left out.", "known_error": "It usually reads low, and it failed its check on films. For about 55 bulk oxide glasses at room temperature, it gave a median 0.8 of the measured value, and 0.65 to 1.1 for eight in ten. About a quarter of those were measured as diffusivities, which we multiplied by our own heat capacities. For 19 oxide and nitride films the median was 0.8 too, but that range was 0.5 to 1.6, and it predicted the changes between one laboratory's films no better than assuming none. In–Zn and In–Ga–Zn oxides read 0.45 to 0.75, and no oxide of Hf or Zr could be checked. Other temperatures are nearly unchecked, and the cold values can be much lower still, as Si₃N₄'s was at 100 K.", "numerical_tests": "In tests on three to fourteen oxide cells each, other k-points, a higher cutoff or HSE06 moved the value at 300 K by under 2%. Twice the atoms moved Al₂O₃'s by 2%, and SiO₂'s by −1 ± 8%. VASP's force constants, with our own sum, agreed within 3% in two cells.", "at_300_k_w_per_m_k": 0.766, "its_standard_error_over_the_cells": 0.02, "by_cell_at_300_k_w_per_m_k": {"1": 0.749, "2": 0.719, "3": 0.747, "4": 0.828, "5": 0.809, "6": 0.746}, "thermal_diffusivity_at_300_k_mm2_per_s": 0.354, "by_temperature_w_per_m_k": {"100 K": 0.42, "150 K": 0.559, "200 K": 0.652, "250 K": 0.718, "300 K": 0.766, "400 K": 0.831, "500 K": 0.869, "600 K": 0.893}}, "minimum_thermal_conductivity": {"method": "Cahill and Pohl's formula, for comparison, with the speeds of sound from Voigt's averages of VASP's r²SCAN+rVV10 elastic constants. For those a learned potential proposed how the ions follow a strain.", "known_error": "For about 75 oxides and nitrides, the value at 300 K was a median 1.0 times the measured one, and 0.7 to 1.6 for eight in ten. Such cells' Young's moduli average about a fifth under the measured ones, so the speeds are probably a tenth low.", "longitudinal_and_transverse_speeds_km_per_s": [5.1, 2.88], "at_300_k_w_per_m_k": 0.96, "at_high_temperature_w_per_m_k": 1.1}, "thermodynamics": {"method": "Our harmonic sums over the same r²SCAN+rVV10 modes of our DFT code, at constant volume.", "known_error": "They weren't checked against measurements. They leave out anharmonicity, expansion, the glass transition and the configurational entropy.", "heat_capacity_j_per_g_k": {"100 K": 0.232, "150 K": 0.351, "200 K": 0.446, "250 K": 0.521, "300 K": 0.58, "400 K": 0.661, "500 K": 0.712, "600 K": 0.745}, "vibrational_entropy_at_300_k_j_per_k_and_mole_of_atoms": 17.7, "zero_point_energy_mev_per_atom": 81.4}, "vibrations": {"method": "Our sums over the same harmonic r²SCAN+rVV10 modes and Allen–Feldman diffusivities of our DFT code, with the cells pooled. A participation ratio is 1 where all atoms share a mode's energy equally.", "known_error": "They weren't checked against measurements. In four cells of various glasses, VASP's wavenumbers agreed within about 5 cm⁻¹ (root mean square). So small a cell describes the lowest band poorly, and overstates a localised mode's participation ratio.", "columns": ["per cent of the modes", "their mean diffusivity in mm²/s", "per cent of the conductivity at 300 K", "their mean participation ratio at Γ", "per cent of the infrared intensity at Γ, by the Born charges of every cell"], "by_wavenumber_per_cm": {"0 to 100": [7.6, 0.699, 21.4, 0.37, 0.5], "100 to 200": [16.6, 0.479, 31.1, 0.42, 2.4], "200 to 300": [16.2, 0.363, 21.3, 0.44, 7.2], "300 to 400": [12.9, 0.256, 10.8, 0.39, 9.0], "400 to 500": [9.9, 0.179, 5.0, 0.29, 9.5], "500 to 600": [9.2, 0.173, 3.8, 0.23, 13.9], "600 to 700": [7.8, 0.18, 2.7, 0.19, 13.5], "700 to 800": [5.4, 0.176, 1.5, 0.14, 11.5], "800 to 900": [5.4, 0.206, 1.3, 0.14, 12.6], "900 to 1000": [4.6, 0.164, 0.7, 0.11, 9.9], "1000 to 1100": [3.4, 0.171, 0.4, 0.07, 8.3], "1100 to 1200": [0.9, 0.106, 0.1, 0.04, 1.6], "1200 to 1300": [0.1, 0.092, 0.0, 0.02, 0.2]}}, "dielectric_response": {"method": "Perturbation theory in r²SCAN+rVV10 by our DFT code, on a shifted 2×2×2 mesh, with the ions' part from the harmonic modes at Γ. One soft mode can dominate that part in a cell, so these are medians over every cell.", "known_error": "These weren't themselves checked against measurements. In 356 oxide cells both constants were a median 2% above those of a method in VASP, whose static constant erred by about 25% against measured oxides. That one was 1.6 to 1.8 times too high for five of nine films with much La or Zr, and only 0.4 to 0.6 of the four highest measured constants, those of Nb₂O₅, SrTa₂O₆, LaLuO₃ and a bismuth borate.", "electronic_dielectric_constant": 3.39, "static_dielectric_constant": 10.3, "mean_born_charges_e": {"Ga": 3.03, "Ge": 3.57, "O": -1.96, "Si": 3.55, "Ti": 4.3}}, "run_times": ["r²SCAN+rVV10 relaxation, perturbation theory with a field and Allen–Feldman sums in our DFT code, 6 runs (97 to 100 atoms): 408 to 561 s each on 16 vCPUs (AMD EPYC)."]}